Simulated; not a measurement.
{"formula": "CuGa2AsTe2", "space_group": "I-4m2", "property": "Bader charges", "method": {"name": "r²SCAN+rVV10, with Bader's analysis of the density", "program": "our DFT code", "known_error": "In our tests on over 100 crystals, our DFT code's and VASP's mean charges of an element differed by 0.01 e in the median, and by about 0.3 e at most, in perchlorates, where our DFT code's match a calculation with all the electrons."}, "notes": ["A Bader charge is not an oxidation state: in a salt it's usually smaller, and in an alloy it also counts how the atoms share the space.", "Our own script averages the atoms' charges, and gives any maximum of the density on a bond between two like atoms of a non-metal or metalloid to those atoms.", "The values leave out spin–orbit coupling.", "The remaining notes are on the crystal's structure and ground state.", "The ground state's two gaps alone don't show whether spin–orbit coupling has inverted the bands.", "r²SCAN+rVV10 puts Cu's and Ag's filled d levels too high, so such a compound's gap is typically 0.6 to 1.1 eV too narrow, and can close.", "With spin–orbit coupling a gap in r²SCAN+rVV10 is usually too narrow, unless the bands are inverted, so it needn't be nearer the real one than the gap without."], "values": {"mean_charges_e": {"Cu": 0.19, "Ga": 0.71, "As": -0.72, "Te": -0.45}, "mean_basin_volumes_Å3": {"Cu": 16.4, "Ga": 17.6, "As": 29.6, "Te": 35.5}}, "structure": {"cell": {"a": 4.14, "c": 17.763}, "sites": [["Cu", "2a", 0, 0, 0], ["Ga", "4e", 0, 0, 0.3266], ["As", "2c", 0, 0.5, 0.25], ["Te", "4f", 0, 0.5, 0.582]], "relaxed_in": "r²SCAN+rVV10", "starting_structure": "a calculated one, made by putting other elements into a structure from the Materials Project or the Crystallography Open Database and relaxing it with the learned potential PET-OMat"}, "ground_state": {"method": "r²SCAN+rVV10", "program": "our DFT code", "energy_above_hull_meV_per_atom": 17, "magnetic_order": "none"}, "run_times": {"this_property": ["Our DFT code, r²SCAN+rVV10 single point with Bader charges (6 atoms, 243 k-points): 21 s on 4 vCPUs (AMD EPYC)."]}}